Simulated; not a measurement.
{"title": "Sn dissolved in Ta₂N", "series": ["Guests in Ta₂N, between the sites", "Guests in Ta₂N, on the N site", "Guests in Ta₂N, on the Ta site", "Sn in conducting nitrides, between the sites", "Sn in conducting nitrides, on a metal's site", "Sn in conducting nitrides, on a non-metal's site"], "method": "Plane-wave PAW DFT in our DFT code, in a neutral periodic cell of the ideal crystal, of fixed size, at 0 K, with no zero-point energy or spin–orbit coupling. The learned potentials PET-MAD-S 1.6 and PET-OMat-S 1.0 proposed starting structures, and give none of the values. r²SCAN relaxed them with quicker settings: a 2×2×2 k-mesh, a smearing of 0.2 eV, coarser grids, larger cores for a host's late metals, and plane waves that fade out around 390 eV. r²SCAN's energies are single points at those structures, on a 6×6×6 mesh (interpolated from a coarser one) with that cutoff at 510 eV and a search for lower electronic and magnetic states, and are extrapolated from a smearing of 0.1 eV to none. PBEsol, RPBE and optB86b-vdW gave single points on the coarse mesh, with spin only where r²SCAN has moments and with those structures stretched to each one's own lattice, and take r²SCAN's correction for the mesh. Tantalum has 13 valence electrons.", "definitions": "A solution energy is that of putting one guest atom in the crystal, and is positive where that costs energy. The guest comes from white (β) Sn. A removed host atom goes to a reservoir at either of two limits. Each is where the host meets that pure element (body-centred cubic Ta; N₂ gas) or, if that comes first, where the other element's vacancies cost nothing. Each method has its own limits, which are named as in r²SCAN. These are outer bounds, which ignore antisites, the host's other compounds and any that the guest would form. A relaxation volume is by how much the defect would swell the crystal at a fixed shape (which the bulk modulus also assumes), from the cell's pressure. The strain energy is roughly what that swelling would take off the solution energy, and hasn't been taken off. A route's highest saddle includes the making of any vacancy, and so is its activation energy in equilibrium, along its easiest direction. Routes and sites that aren't listed aren't compared, and may be lower.", "known_errors": "These solution energies haven't been checked against measurements. Interstitials' barriers in compounds haven't been checked against measurements. In compounds, activation energies were on average 51% off the measured ones, and 9 of 10 were too high. That misses our mark for the values. In tests, a final mesh 1.6 times as dense moved 9 solution energies by 0.03 eV on average (0.9% of their size, and 0.06 eV at most). Cells of twice the size moved 15 solution energies by 0.05 eV on average (1.4% of their size, and 0.19 eV at most). VASP in our DFT code's place moved 9 solution energies by 0.01 eV on average (0.3% of their size, and 0.03 eV at most).", "doubts": ["Some of these results are doubtful; see the notes after them."], "host": {"name": "Ta₂N", "structure": "ε-Fe₂N type, a hexagonal metal with half its octahedral holes filled", "space_group": "P-31m (162)", "r²SCAN lattice constants, Å": [5.29, 5.29, 4.931], "r²SCAN bulk modulus, GPa": 298, "supercell": "108 sites, at least 11.67 Å from their images", "formation energy, eV per atom": {"r²SCAN": -1.03, "PBEsol": -1.06, "RPBE": -0.78, "optB86b-vdW": -1.03}, "r²SCAN mean Bader charges, e": {"Ta": 0.93, "N": -1.86}, "r²SCAN chemical potentials, in eV from the pure elements'": {"Ta-rich": {"Ta": 0.0, "N": -3.09}, "N-rich": {"Ta": -1.54, "N": 0.0}}}, "sites": {"on the Ta site": {"solution energy, eV": {"against pure Ta": {"r²SCAN": 3.68, "PBEsol": 3.59, "RPBE": 3.54, "optB86b-vdW": 3.63}, "Ta-rich": {"r²SCAN": 3.68, "PBEsol": 3.59, "RPBE": 3.54, "optB86b-vdW": 3.63}, "N-rich": {"r²SCAN": 2.14, "PBEsol": 2.01, "RPBE": 2.36, "optB86b-vdW": 2.08}}, "agreement": "r²SCAN, PBEsol, RPBE and optB86b-vdW put its value against pure Ta from 3.54 to 3.68 eV, a spread of 4% of r²SCAN's value.", "in r²SCAN": {"guest's nearest atoms' distances, Å": {"N": [2.33, 2.39, 2.39], "Ta": [2.9, 2.95, 2.95]}, "guest's Bader charge, e": 0.17, "guest's Bader volume, Å³": 17.9, "guest's moment, μB": 0.0, "relaxation volume, Å³": 4.5, "those distances in the perfect crystal, Å": {"N": [2.14, 2.16, 2.16]}, "guest's distance from the site, Å": 0.11, "largest move of a host atom, Å": 0.23, "strain energy of the fixed cell, eV": 0.01, "atoms around the guest (x y z from it, Å)": "N 1.95 0.00 1.26; N -0.94 1.66 -1.44; N -0.94 -1.66 -1.44; Ta -1.74 0.00 2.32; Ta 0.94 1.53 2.35; Ta 0.94 -1.53 2.35; Ta -2.62 1.54 -0.13; Ta -2.62 -1.54 -0.13; Ta 2.66 -1.52 -0.07; Ta 2.66 1.52 -0.07; Ta 0.00 3.09 -0.13; Ta 0.00 -3.09 -0.13; Ta 0.85 1.53 -2.60; Ta 0.85 -1.53 -2.60; Ta -1.79 0.00 -2.57"}}, "on the N site": {"solution energy, eV": {"against pure N": {"r²SCAN": 10.2, "PBEsol": 10.38, "RPBE": 9.4, "optB86b-vdW": 10.18}, "Ta-rich": {"r²SCAN": 7.11, "PBEsol": 7.21, "RPBE": 7.05, "optB86b-vdW": 7.09}, "N-rich": {"r²SCAN": 10.2, "PBEsol": 10.38, "RPBE": 9.4, "optB86b-vdW": 10.18}}, "agreement": "r²SCAN, PBEsol, RPBE and optB86b-vdW put its value against pure N from 9.40 to 10.38 eV, a spread of 10% of r²SCAN's value.", "in r²SCAN": {"guest's nearest atoms' distances, Å": {"Ta": [2.53, 2.53, 2.53, 2.53, 2.53, 2.53], "N": [3.15, 3.16, 3.16]}, "guest's Bader charge, e": -1.07, "guest's Bader volume, Å³": 20.6, "guest's moment, μB": 0.0, "relaxation volume, Å³": 25.6, "those distances in the perfect crystal, Å": {"Ta": [2.16, 2.16, 2.16, 2.16, 2.16, 2.16]}, "guest's distance from the site, Å": 0.01, "largest move of a host atom, Å": 0.43, "strain energy of the fixed cell, eV": 0.42, "atoms around the guest (x y z from it, Å)": "Ta 2.04 -0.21 -1.48; Ta 1.21 -1.66 1.48; Ta -1.22 -1.66 -1.48; Ta -2.05 -0.21 1.48; Ta 0.83 1.88 1.48; Ta -0.84 1.88 -1.47; N 2.73 -1.57 0.00; N -2.74 -1.57 0.00; N 0.00 3.16 0.00", "each Wyckoff site's energy over the lowest, with the quicker settings, eV": [["1a", 1.05], ["2d", 0.0]]}}, "added, as an interstitial": {"solution energy, eV": {"r²SCAN": 9.05, "PBEsol": 9.02, "RPBE": 8.9, "optB86b-vdW": 8.84}, "agreement": "r²SCAN, PBEsol, RPBE and optB86b-vdW put it from 8.84 to 9.05 eV, a spread of 2% of r²SCAN's value.", "in r²SCAN": {"form": "The guest lies off the sites, 0.89 Å from the nearest. Empty or shared sites: N (0.9 Å from the guest), Ta (1.8 Å from the guest), Ta (1.8 Å from the guest), Ta (1.8 Å from the guest). An atom of Ta (2.5 Å from the guest) lies off the sites, 2.09 Å from an atom of N. An atom of Ta (2.5 Å from the guest) lies off the sites, 2.09 Å from an atom of N. An atom of Ta (2.5 Å from the guest) lies off the sites, 2.09 Å from an atom of N. An atom of N (3.3 Å from the guest) lies off the sites, 2.16 Å from an atom of Ta.", "guest's nearest atoms' distances, Å": {"Ta": [2.49, 2.49, 2.49, 2.76, 2.76, 2.76]}, "guest's Bader charge, e": -0.84, "guest's Bader volume, Å³": 19.9, "guest's moment, μB": 0.0, "relaxation volume, Å³": 26.8, "atoms around the guest (x y z from it, Å)": "Ta -0.91 -2.24 -0.62; Ta 2.39 0.33 -0.61; Ta -1.48 1.91 -0.61; Ta 0.85 -1.59 2.08; Ta -1.81 0.06 2.08; Ta 0.95 1.54 2.08; N 0.00 0.00 3.25; Ta 0.90 -1.51 -2.75; Ta -1.76 -0.02 -2.75; Ta 0.86 1.53 -2.75; N 0.04 -3.21 0.96; N -2.80 1.57 0.96; N 2.76 1.64 0.96; N 2.70 -1.53 -1.60; N -2.68 -1.57 -1.60; N -0.02 3.10 -1.60", "strain energy of the fixed cell, eV": 0.47}}}, "compared": {"Ta-rich": {"lowest of these sites": {"r²SCAN": "Ta site", "PBEsol": "Ta site", "RPBE": "Ta site", "optB86b-vdW": "Ta site"}, "each route's highest saddle over the guest on its lowest site, eV": {"as an interstitial": {"r²SCAN": 6.97, "PBEsol": 6.81, "RPBE": 6.74, "optB86b-vdW": 6.55}, "by Ta vacancies": {"r²SCAN": 5.7, "PBEsol": 5.98, "RPBE": 5.23, "optB86b-vdW": 5.72}}, "lowest of these routes": {"r²SCAN": "by Ta vacancies", "PBEsol": "by Ta vacancies", "RPBE": "by Ta vacancies", "optB86b-vdW": "by Ta vacancies"}}, "N-rich": {"lowest of these sites": {"r²SCAN": "Ta site", "PBEsol": "Ta site", "RPBE": "Ta site", "optB86b-vdW": "Ta site"}, "each route's highest saddle over the guest on its lowest site, eV": {"as an interstitial": {"r²SCAN": 8.52, "PBEsol": 8.4, "RPBE": 7.92, "optB86b-vdW": 8.1}, "by Ta vacancies": {"r²SCAN": 4.16, "PBEsol": 4.4, "RPBE": 4.05, "optB86b-vdW": 4.17}}, "lowest of these routes": {"r²SCAN": "by Ta vacancies", "PBEsol": "by Ta vacancies", "RPBE": "by Ta vacancies", "optB86b-vdW": "by Ta vacancies"}}}, "notes_on_the_results": {"doubts": ["The route by Ta vacancies has doubts, which its own record lists."]}, "run_times": ["r²SCAN relaxation of the perfect supercell, in our DFT code (108 atoms): 62 s on 16 vCPUs (AMD EPYC).", "r²SCAN single points at the full cutoff, on the fine mesh with a search for lower electronic states, and on the coarse mesh, in our DFT code, 6 runs (108 to 109 atoms): 356 to 1,868 s each on 32 vCPUs (AMD EPYC, AMD EPYC 9755, Intel Xeon).", "single points in PBEsol, RPBE, optB86b-vdW, in our DFT code, 4 runs (108 to 109 atoms): 112 to 1,006 s each on 8 vCPUs (AMD EPYC, Intel Xeon).", "relaxations of a reference crystal or molecule in each functional, in our DFT code, 8 runs (1 to 9 atoms): 5 to 60 s each on 8 vCPUs (AMD EPYC).", "a search for single sites' forms with the learned potential PET-OMat-S 1.0, which only proposes structures, 2 runs (108 atoms): 85 to 162 s each on 4 vCPUs (AMD EPYC).", "r²SCAN relaxations of one site, in our DFT code, 2 runs (108 atoms): 182 to 218 s each on 8 vCPUs (AMD EPYC, Intel Xeon).", "a search for forms and paths with the learned potential PET-OMat-S 1.0, which only proposes structures (109 atoms): 1,352 s on 8 vCPUs (Intel Xeon).", "a stretch of the search for the lowest path, which is many r²SCAN relaxations and elastic bands, in our DFT code, 5 runs (109 atoms): 2,541 to 3,088 s each on 16 vCPUs (Intel Xeon)."]}